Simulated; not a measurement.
{"material": "ZrO2 with Gd on 3.12% of the cation sites, Ga on 3.12% of the cation sites and compensating vacancies on 1.56% of the O sites, stress-free", "series": ["ZrO2 with 1 X on cation sites, 1 Ga on cation sites and 1 anion vacancy, in a cell of 32 formula units, stress-free: the element X changes", "Fluorite oxides with 1 Gd on cation sites, 1 Ga on cation sites and 1 anion vacancy, in a cell of 32 formula units, stress-free: the host changes", "ZrO2 with n Gd on cation sites, n Ga on cation sites and n anion vacancies, in a cell of 32 formula units, stress-free: the number n changes"], "method": "Plane-wave PAW DFT in our DFT code, with static nuclei, in a neutral periodic cell of 32 formula units, Zr30GdGaO63. Structures were searched with the learned potential PET-MAD, which also proposed the steps, and relaxed on r²SCAN+rVV10's forces at the k-point (¼, ¼, ¼). Values in r²SCAN, PBEsol and LDA are each relaxed again in that functional, on its own lattice, and HSE06's are single points on the r²SCAN+rVV10 structures. Energies, gaps and charges are taken on four k-points that include Γ, after a search for lower electronic states, which also tries spin in the main method, and in the others if the gap is narrow. A gap is between the last filled and the first empty level there, a defect's included. The smooth cutoff is centred at 570 eV, or 510 eV in HSE06. The cell's edges are free and its angles held. The polar phase's long axis is a, its polar and spacer layers alternate along b, and its polar axis is c. Space groups are those of the pure oxides. The starting state was tested for a plateau by relaxing its atoms further, towards 0.001 eV/Å, and then its cell if they moved, and any fall of over 0.5 meV per formula unit was kept. The reversed states and any minimum on a route weren't tested so. The cations are in one fixed quasi-random arrangement. The 4f shell of Gd is held in the core. Coordinations are Hoppe's effective ones, with their weighted bond lengths. The dopants' and vacancies' sites aren't searched again in the reversed state, so it can differ in energy. Uniform reversal is a climbing elastic band on which the rows of anions along c are held in step, as is the ions' net shift along a and b. The atoms are otherwise free. A barrier is its top over the starting state. That top wasn't tested for a second unstable direction, so a lower way may lie beside it. The polarisation is half the charge that a reversal moves along c, by Berry phases. Those phases, and the images' and the reversed state's energies, are at (¼, ¼, ¼). The steepest slope is the field along c at which the band's own path would run downhill throughout. Nothing is relaxed in a field, so it only estimates the intrinsic coercive field. Real films switch by nuclei and moving walls, at lower fields. The free path holds no atoms, and its barrier depends on the cell's size. It was searched with PET-MAD, on which its way between the saddles rests. The other methods have only the saddle that is highest in the main one.", "known_errors": ["The checks against measurements give mean differences, for r²SCAN+rVV10 unless another method is named. Our marks were set beforehand. A value's is in brackets, and changes between compositions or stresses have to be within 50% of their size, with 80% going the right way.", "The polarisation by the tetragonal route, against spontaneous ones inferred from Y-doped HfO2 films: 12% off on 3 values (mark 20%). This met our marks.", "That polarisation, against √3 times the remanent one of (111) HfO2 films with Ce, Y or Zr: 2.1 times as large on 5 values (mark 20%); the changes are 46% off; 2 of 2 go the right way. This missed our marks. A remanent value counts only the part of a film that is polar and switches.", "The steepest slope of a uniform reversal's energy against its polarisation, on the route where it's least, against the coercive fields along c of (111) HfO2 films with Ce, Y or Zr: 7.7 times as large on 5 values (mark 50%). This missed our marks. Films switch by nuclei and moving walls.", "Barriers have no measured values. Other dopants weren't checked, nor the effects of vacancies or strain.", "VASP's r²SCAN+rVV10 differs by 4% on 22 barriers (of 74 meV per formula unit on average).", "In undoped crystals, on 24 barriers (of 106 meV per formula unit on average), the differences from the RPA are 5% for r²SCAN+rVV10, 7% for r²SCAN, 5% for PBEsol, 9% for LDA and 12% for HSE06.", "The free path is searched twice, the second time harder, and the lower sound one is kept. ", "Our DFT code warns that the Berry phases' mesh is coarse, but 2×2×4 k-points changed 15 polarisations by 0.3% at most.", "Another quasi-random arrangement of the dopants changed 48 uniform barriers by 11% on average, and 37 meV per formula unit at most."], "starting_state": {"r²SCAN+rVV10": {"a_b_c_A": [5.264, 5.072, 5.098], "volume_per_cation_site_A3": 34.03, "by_element": {"Gd": {"coordination": 6.8, "bond_A": 2.295, "bader_charge_e": 2.21}, "Zr": {"coordination": 6.6, "bond_A": 2.143, "bader_charge_e": 2.69}, "Ga": {"coordination": 4.3, "bond_A": 1.935, "bader_charge_e": 1.99}, "O": {"coordination": 3.3, "bond_A": 2.139, "bader_charge_e": -1.35}}, "mean_anion_shifts_from_fluorite_A": {"tetragonal_along_a": 0.338, "polar_along_c": 0.257, "antipolar_along_c": 0.244}}, "gap_eV": {"r²SCAN+rVV10": 4.01, "HSE06": 5.11}}, "uniform_reversal": {"by the tetragonal structure": {"motion": "The threefold oxygens go back through their fluorite sites, and the same layers end polar.", "barrier_meV_per_formula_unit": {"r²SCAN+rVV10": 21.7, "r²SCAN": 21.5, "HSE06": 21.7}, "polarisation_uC_per_cm2": {"r²SCAN+rVV10": 41.8, "r²SCAN": 40.4, "PBEsol": 43.3, "LDA": 43.9}, "steepest_slope_as_a_field_there_and_back_MV_per_cm": {"r²SCAN+rVV10": [6.4, 5.4], "r²SCAN": [5.4, 4.1]}, "reversed_state's_energy_meV_per_formula_unit": {"r²SCAN+rVV10": 18.4, "r²SCAN": 17.7, "PBEsol": 17.9, "LDA": 17.7}, "no_field": "In PBEsol and LDA the band takes another way, or is too irregular for one.", "r²SCAN+rVV10": {"tetragonal_minimum": "yes", "note": "A structure on the way lies below both polar states, so they're only metastable against it.", "anions'_mean_travel_against_the_cations_A": 0.452, "effective_charge_of_an_anion_over_that_travel_e": -1.99, "images": {"charge_switched_uC_per_cm2": [0.0, 6.0, 12.6, 20.8, 26.9, 34.7, 44.6, 53.3, 61.1, 67.5, 72.6, 78.6, 83.6], "energy_meV_per_formula_unit": [0.0, 3.4, 10.8, 15.4, 12.7, 4.2, -2.1, 3.0, 13.3, 20.2, 21.7, 19.9, 18.4], "largest_force_left_eV_per_A": 0.07}}, "top": {"r²SCAN+rVV10": {"a_b_c_A": [5.234, 5.096, 5.102], "volume_per_cation_site_A3": 34.02, "by_element": {"Gd": {"coordination": 7.2, "bond_A": 2.33, "bader_charge_e": 2.22}, "Zr": {"coordination": 6.4, "bond_A": 2.137, "bader_charge_e": 2.69}, "Ga": {"coordination": 4.1, "bond_A": 1.906, "bader_charge_e": 1.98}, "O": {"coordination": 3.2, "bond_A": 2.133, "bader_charge_e": -1.35}}, "mean_anion_shifts_from_fluorite_A": {"tetragonal_along_a": 0.296, "polar_along_c": -0.129, "antipolar_along_c": -0.1}}, "gap_eV": {"r²SCAN+rVV10": 4.22, "HSE06": 5.33}}}, "with the layers changing roles": {"motion": "The spacer layers turn polar as the polar ones turn into spacers. Halfway is the Pbcn structure, or the tetragonal one where the antipolar shift vanishes.", "barrier_meV_per_formula_unit": {"r²SCAN+rVV10": 28.2, "r²SCAN": 27.1, "PBEsol": 28.5, "HSE06": 26.8}, "polarisation_uC_per_cm2": {"r²SCAN+rVV10": 47.2, "r²SCAN": 45.4, "PBEsol": 48.2, "LDA": 49.7}, "steepest_slope_as_a_field_there_and_back_MV_per_cm": {"r²SCAN": [5.7, 5.1], "PBEsol": [6.6, 5.6], "LDA": [9.7, 7.6]}, "reversed_state's_energy_meV_per_formula_unit": {"r²SCAN+rVV10": 12.3, "r²SCAN": 11.7, "PBEsol": 12.5, "LDA": 15.0}, "no_field": "In r²SCAN+rVV10 the band takes another way, or is too irregular for one.", "antipolar_shift_near_halfway_A": {"r²SCAN+rVV10": 0.02, "r²SCAN": 0.01, "PBEsol": 0.01, "LDA": 0.01}, "r²SCAN+rVV10": {"anions'_mean_travel_against_the_cations_A": 0.516, "effective_charge_of_an_anion_over_that_travel_e": -1.98, "images": {"charge_switched_uC_per_cm2": [0.0, 13.6, 20.7, 25.2, 27.2, 24.2, 21.0, 19.6, 32.9, 52.9, 74.1, 82.4, 94.4], "energy_meV_per_formula_unit": [0.0, 13.0, 17.0, 16.6, 15.6, 17.0, 17.4, 17.3, 10.6, 5.0, 28.1, 23.2, 12.3], "largest_force_left_eV_per_A": 0.07}}, "top": {"r²SCAN+rVV10": {"a_b_c_A": [5.25, 5.092, 5.102], "volume_per_cation_site_A3": 34.1, "by_element": {"Gd": {"coordination": 7.2, "bond_A": 2.32, "bader_charge_e": 2.21}, "Zr": {"coordination": 6.3, "bond_A": 2.135, "bader_charge_e": 2.69}, "Ga": {"coordination": 4.1, "bond_A": 1.916, "bader_charge_e": 1.97}, "O": {"coordination": 3.2, "bond_A": 2.132, "bader_charge_e": -1.35}}, "mean_anion_shifts_from_fluorite_A": {"tetragonal_along_a": 0.305, "polar_along_c": -0.137, "antipolar_along_c": 0.124}}, "gap_eV": {"r²SCAN+rVV10": 4.16, "HSE06": 5.26}}}, "across the cation planes": {"motion": "The threefold oxygens go on through a plane of cations, by the Pbcm structure. That moves charge the opposite way to the other two routes.", "barrier_meV_per_formula_unit": {"r²SCAN+rVV10": 117.7, "r²SCAN": 130.0, "PBEsol": 120.6, "LDA": 117.0, "HSE06": 149.5}, "polarisation_uC_per_cm2": {"r²SCAN+rVV10": 68.1, "r²SCAN": 69.2, "PBEsol": 67.6, "LDA": 68.1}, "steepest_slope_as_a_field_there_and_back_MV_per_cm": {"r²SCAN+rVV10": [13.4, 12.4], "r²SCAN": [13.9, 13.3], "PBEsol": [13.9, 13.3], "LDA": [14.6, 13.7]}, "reversed_state's_energy_meV_per_formula_unit": {"r²SCAN+rVV10": 4.3, "r²SCAN": 4.2, "PBEsol": 3.5, "LDA": 3.9}, "r²SCAN+rVV10": {"anions'_mean_travel_against_the_cations_A": 0.733, "effective_charge_of_an_anion_over_that_travel_e": -2.01, "images": {"charge_switched_uC_per_cm2": [0.0, 7.5, 17.7, 31.1, 48.5, 69.6, 87.5, 104.0, 117.6, 128.4, 136.2], "energy_meV_per_formula_unit": [0.0, 6.8, 32.3, 67.3, 100.9, 117.6, 105.0, 72.8, 37.5, 12.0, 4.3], "largest_force_left_eV_per_A": 0.07}}, "top": {"r²SCAN+rVV10": {"a_b_c_A": [5.29, 5.005, 5.017], "volume_per_cation_site_A3": 33.21, "by_element": {"Gd": {"coordination": 6.8, "bond_A": 2.311, "bader_charge_e": 2.19}, "Zr": {"coordination": 6.2, "bond_A": 2.13, "bader_charge_e": 2.67}, "Ga": {"coordination": 4.8, "bond_A": 1.939, "bader_charge_e": 1.97}, "O": {"coordination": 3.1, "bond_A": 2.115, "bader_charge_e": -1.34}}, "mean_anion_shifts_from_fluorite_A": {"tetragonal_along_a": 0.372, "polar_along_c": 0.621, "antipolar_along_c": 0.619}}, "gap_eV": {"r²SCAN+rVV10": 3.85, "HSE06": 4.96}}}}, "easiest_uniform_route": {"r²SCAN+rVV10": "by the tetragonal structure", "r²SCAN": "by the tetragonal structure", "HSE06": "by the tetragonal structure"}, "lowest_free_path_found": {"search": "PET-MAD relaxed 14 paths, towards 3 reversed states. The one that was kept, by its r²SCAN+rVV10 top, began as the route by the tetragonal structure, taken as a moving front. It has 2 high summits in PET-MAD, of which r²SCAN+rVV10 refined 1.", "barrier_meV_per_formula_unit": {"r²SCAN+rVV10": 20.6, "r²SCAN": 20.7, "PBEsol": 21.1, "LDA": 18.3, "HSE06": 20.7}, "note": "Its rows of oxygen are in step at its top, as at a saddle of uniform reversal, though a single atom can lead the motion there.", "r²SCAN+rVV10": {"barrier_eV_per_cell": 0.66, "rows_of_oxygen_at_the_top": {"under a fifth of the way": 0, "on their way": 3, "over four fifths of the way": 5}}, "top": {"r²SCAN+rVV10": {"a_b_c_A": [5.233, 5.095, 5.103], "volume_per_cation_site_A3": 34.01, "by_element": {"Gd": {"coordination": 7.2, "bond_A": 2.334, "bader_charge_e": 2.22}, "Zr": {"coordination": 6.4, "bond_A": 2.137, "bader_charge_e": 2.69}, "Ga": {"coordination": 4.1, "bond_A": 1.908, "bader_charge_e": 1.98}, "O": {"coordination": 3.2, "bond_A": 2.133, "bader_charge_e": -1.35}}, "mean_anion_shifts_from_fluorite_A": {"tetragonal_along_a": 0.297, "polar_along_c": -0.127, "antipolar_along_c": -0.098}}, "gap_eV": {"r²SCAN+rVV10": 4.22, "HSE06": 5.33}}}, "changes": {"from": "ZrO2, stress-free", "the barrier to uniform reversal by the tetragonal structure, in meV per formula unit": {"r²SCAN+rVV10": -20.5, "r²SCAN": -19.3, "HSE06": -19.4, "methods_agree_on_the_sign": "yes among these, but there is no value in PBEsol and LDA"}, "the barrier to uniform reversal with the layers changing roles, in meV per formula unit": "Not compared, as the two cases' bands pass by different structures halfway.", "the barrier to uniform reversal across the cation planes, in meV per formula unit": {"r²SCAN+rVV10": -11.4, "r²SCAN": -12.4, "PBEsol": -14.2, "LDA": -13.7, "HSE06": -14.3, "methods_agree_on_the_sign": "yes"}, "the barrier on the lowest free path found, in meV per formula unit": {"r²SCAN+rVV10": -21.6, "r²SCAN": -20.1, "PBEsol": -20.5, "LDA": -20.0, "HSE06": -20.2, "methods_agree_on_the_sign": "yes"}, "the polarisation that reverses by the tetragonal structure, in μC/cm²": {"r²SCAN+rVV10": -11.9, "r²SCAN": -11.3, "PBEsol": -11.2, "LDA": -12.5, "methods_agree_on_the_sign": "yes"}, "the polarisation that reverses across the cation planes, in μC/cm²": {"r²SCAN+rVV10": 1.6, "r²SCAN": 1.4, "PBEsol": 1.4, "LDA": 2.0, "methods_agree_on_the_sign": "yes"}}, "r²SCAN+rVV10_structure_at_the_top_by_the_tetragonal_structure": {"cell_A": [[10.468, 0.0, 0.0], [0.0, 10.192, 0.0], [0.0, 0.0, 10.203]], "fractional_positions": {"Gd": "0.0045 0.0046 0.0183", "Zr": "0.9933 0.0049 0.5256; 0.9982 0.2409 0.2847; 0.0080 0.2460 0.7707; 0.9891 0.5159 0.0128; 0.9915 0.5080 0.5307; 0.0056 0.7433 0.2787; 0.0097 0.7521 0.7703; 0.2538 0.0075 0.2715; 0.2604 0.0080 0.7703; 0.2683 0.2503 0.0176; 0.2515 0.2563 0.5165; 0.2509 0.5041 0.7821; 0.2411 0.7431 0.0292; 0.2428 0.7425 0.5170; 0.4939 0.9991 0.0240; 0.4873 0.0011 0.5235; 0.5090 0.2469 0.2774; 0.5133 0.2440 0.7774; 0.4914 0.5057 0.0329; 0.4883 0.5017 0.5296; 0.5075 0.7381 0.2781; 0.5079 0.7428 0.7753; 0.7598 0.0016 0.2762; 0.7595 0.0044 0.7770; 0.7459 0.2392 0.0316; 0.7401 0.2459 0.5289; 0.7636 0.4990 0.2737; 0.7552 0.5006 0.7755; 0.7382 0.7452 0.0288; 0.7379 0.7456 0.5262", "Ga": "0.2534 0.4984 0.2728", "O": "0.1471 0.1551 0.1518; 0.1045 0.1172 0.3963; 0.1454 0.1163 0.6401; 0.1270 0.1403 0.8890; 0.1642 0.3644 0.3621; 0.0945 0.3649 0.6319; 0.1553 0.3912 0.9258; 0.1429 0.5851 0.1522; 0.0963 0.6280 0.4116; 0.1453 0.6161 0.6539; 0.1056 0.6350 0.9019; 0.0907 0.8378 0.1265; 0.1658 0.8611 0.3691; 0.0831 0.8541 0.6153; 0.1637 0.8710 0.8746; 0.4012 0.1376 0.1437; 0.3533 0.1226 0.3956; 0.3977 0.1378 0.6440; 0.3683 0.1295 0.8944; 0.3458 0.3925 0.1511; 0.4154 0.3579 0.4117; 0.3385 0.3881 0.6465; 0.4087 0.3754 0.8975; 0.3951 0.6498 0.1351; 0.3471 0.6110 0.3870; 0.3917 0.6388 0.6403; 0.3555 0.6286 0.8932; 0.3257 0.9066 0.1133; 0.4100 0.8791 0.3749; 0.3291 0.8949 0.6190; 0.4161 0.8885 0.8705; 0.6442 0.1107 0.1482; 0.6055 0.1116 0.3985; 0.6433 0.1165 0.6500; 0.6134 0.1133 0.9003; 0.5997 0.3606 0.1294; 0.6683 0.3542 0.3731; 0.5911 0.3628 0.6326; 0.6683 0.3554 0.8788; 0.6438 0.6101 0.1499; 0.6013 0.6076 0.3994; 0.6427 0.6152 0.6492; 0.6033 0.6105 0.8984; 0.5783 0.8503 0.1211; 0.6651 0.8508 0.3678; 0.5798 0.8545 0.6195; 0.6649 0.8545 0.8710; 0.8884 0.1347 0.1560; 0.8571 0.1363 0.4009; 0.8954 0.1366 0.6476; 0.8602 0.1422 0.8941; 0.8705 0.3817 0.1292; 0.9159 0.3927 0.3810; 0.8374 0.3912 0.6250; 0.9186 0.3987 0.8652; 0.8905 0.6341 0.1473; 0.8496 0.6323 0.3969; 0.8914 0.6387 0.6481; 0.8558 0.6326 0.9004; 0.8296 0.8886 0.1233; 0.9176 0.8953 0.3693; 0.8278 0.8998 0.6125; 0.9101 0.8931 0.8572"}}, "notes_on_the_results": {"doubts": ["In PBEsol the band by the tetragonal structure settled on another way than in r²SCAN+rVV10, so its top (23.9 meV per formula unit) isn't counted as this route's barrier.", "In LDA the band by the tetragonal structure settled on another way than in r²SCAN+rVV10, so its top (20.2 meV per formula unit) isn't counted as this route's barrier."]}, "run_times": ["tighter r²SCAN+rVV10 relaxations of the phases in our DFT code, 12 runs (95 atoms): 53 to 128 s each on 8 vCPUs (AMD EPYC, Intel Xeon).", "one route's r²SCAN+rVV10 relaxations and elastic bands in our DFT code, with starts and steps from PET-MAD, 3 runs (95 atoms): 908 to 1,314 s each on 8 vCPUs (AMD EPYC, Intel Xeon).", "a search for paths with PET-MAD, and its r²SCAN+rVV10 saddles in our DFT code, 2 runs (95 atoms): 837 to 1,151 s each on 16 vCPUs (Intel Xeon).", "r²SCAN+rVV10 single points in our DFT code, with a search for lower electronic states and Bader charges (95 atoms): 1,313 s on 8 vCPUs (Intel Xeon).", "the phases, bands and saddle relaxed again in r²SCAN, in our DFT code, with steps from PET-MAD (95 atoms): 1,734 s on 8 vCPUs (AMD EPYC).", "tighter r²SCAN relaxations of the phases in our DFT code (95 atoms): 250 s on 8 vCPUs (Intel Xeon).", "r²SCAN single points in our DFT code, with a search for lower electronic states (95 atoms): 1,380 s on 8 vCPUs (Intel Xeon).", "the phases, bands and saddle relaxed again in PBEsol, in our DFT code, with steps from PET-MAD (95 atoms): 1,938 s on 8 vCPUs (Intel Xeon).", "tighter PBEsol relaxations of the phases in our DFT code (95 atoms): 228 s on 8 vCPUs (Intel Xeon).", "PBEsol single points in our DFT code, with a search for lower electronic states (95 atoms): 658 s on 8 vCPUs (Intel Xeon).", "the phases, bands and saddle relaxed again in LDA, in our DFT code, with steps from PET-MAD (95 atoms): 3,954 s on 8 vCPUs (Intel Xeon).", "tighter LDA relaxations of the phases in our DFT code (95 atoms): 177 s on 8 vCPUs (Intel Xeon).", "LDA single points in our DFT code, with a search for lower electronic states (95 atoms): 2,913 s on 8 vCPUs (Intel Xeon).", "HSE06 single points in our DFT code, with a search for lower electronic states (95 atoms): 5,526 s on 16 vCPUs (Intel Xeon).", "r²SCAN+rVV10 single points in our DFT code, with a search for lower electronic states and Berry phases (95 atoms): 3,043 s on 8 vCPUs (Intel Xeon).", "r²SCAN single points in our DFT code, with a search for lower electronic states and Berry phases (95 atoms): 4,303 s on 8 vCPUs (Intel Xeon).", "PBEsol single points in our DFT code, with a search for lower electronic states and Berry phases (95 atoms): 1,032 s on 8 vCPUs (AMD EPYC).", "LDA single points in our DFT code, with a search for lower electronic states and Berry phases (95 atoms): 2,987 s on 8 vCPUs (Intel Xeon).", "r²SCAN+rVV10 single points in our DFT code, with a search for lower electronic states, 2 runs (95 atoms): 165 to 255 s each on 8 vCPUs (Intel Xeon)."]}